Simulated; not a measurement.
{"formula": "CaCo2RhSi2", "space_group": "Imma", "property": "optical response and colour of a metal", "method": {"name": "r²SCAN", "program": "dft", "known_error": "In our tests on 21 metals, its reflectance near 633 nm missed the measured one by 4 percentage points in the median, but by 19 to 28 in copper, TiN and AuAl₂, and in an earlier test by 38 in VN."}, "notes": ["The spectrum is that of independent particles, without local fields or spin–orbit coupling. The free electrons' damping isn't calculated, but taken as 0.1 eV. The transitions between bands are smeared by 0.1 eV, and their lifetimes, which would smooth peaks and dips, are left out.", "A reflectance is a flat surface's at normal incidence, and the colour is that of its mirror reflection in daylight. They and ε are means over polarisations. The film is free-standing and has that mean ε, and the sunlight is AM1.5G. The sphere is far smaller than the wavelength, and a value for a range is a mean over photon energy.", "The lowest plasmon is taken as the first energy at which ε₁ rises through zero with an ε₂ under 2, or under 5 if that zero is sharp. The strongest peak of energy loss can lie far higher. Over 8 eV ε₁ often grazes zero, so the plasmon can be many eV wide, and another zero could have counted. Its energy hasn't been tested against measurement.", "The remaining notes are on the crystal's structure and ground state.", "r²SCAN puts the magnetic metals Cr, Fe and Co too low in energy beside many of their compounds, so one that has been made can seem unstable, most of all where that element is among its competing phases."], "values": {"unscreened_plasma_energy_of_free_electrons_eV": 3.54, "least_unscreened_plasma_energy_over_polarisations_eV": 2.06, "polarisation_of_plasmon_and_onset": "along a", "lowest_plasmon_eV": 18.97, "interband_onset_eV": null, "reflectance_percent": {"450 nm": 44, "550 nm": 48, "633 nm": 51, "650 nm": 52}, "permittivity_at_633_nm": {"ε1": -0.79, "ε2": 18}, "interband_ε2": {"0.5 eV": 32, "0.75 eV": 30, "1 eV": 23, "1.25 eV": 22, "1.5 eV": 20, "2 eV": 17, "3 eV": 9.6, "5 eV": 7.5}, "plasmonic_quality_−ε1/ε2_at_633_nm": 0.04, "colour_CIELAB": {"L*": 75, "a*": 0, "b*": 4, "C*": 4}, "sunlight_absorbed_by_an_opaque_piece_percent": 47, "daylight_through_a_10_nm_film_percent": 30, "width_of_hyperbolic_range_eV": 0.0, "absorption_of_a_small_sphere_in_water_um2_per_um3": {"400 to 700 nm": 18, "700 to 1350 nm": 6.3}, "mean_interband_ε2_from_800_to_2500_nm": 26}, "structure": {"cell": {"a": 6.754, "b": 9.547, "c": 5.288}, "sites": [["Ca", "4e", 0, 0.25, 0.7214], ["Co", "8f", 0.2839, 0, 0], ["Rh", "4c", 0.25, 0.25, 0.25], ["Si", "8h", 0, 0.0674, 0.1986]], "relaxed_in": "r²SCAN", "starting_structure": "a calculated one, made by putting other elements into a structure from the Materials Project or the Crystallography Open Database and relaxing it with the learned potential PET-OMat"}, "ground_state": {"method": "r²SCAN", "program": "dft", "energy_above_hull_meV_per_atom": 50, "magnetic_order": "none"}, "notes_on_the_results": {"notes": ["The free electrons' plasma energy is 3.54 eV (5.3 along a, 2.3 along b and 2.1 along c). The plasmon is given for light polarised along a, where the crystal conducts best. That polarisation's ε₁ first rises through zero at 1.24 eV, but with an ε₂ of 15 that is too damped to count as a plasmon. The lowest zero that is sharp, or has little loss, is the plasmon at 18.97 eV.", "For light polarised along a, the ε₂ of the transitions between bands is already over 1 at 0.3 eV, the lowest energy that is looked at, so no onset is given. A clear window, in which it stays under 1 just above the plasmon, is looked for only where the plasmon lies under 5 eV.", "At 633 nm, by axis, ε is −3.7 + 29i along a, −1.0 + 12i along b and 2.4 + 14i along c. Depending on the polarisation, it reflects 62% along a, 47% along b and 45% along c, a contrast of 16 points by the unrounded values.", "The absorption of a small sphere of it in water has no strong, clear peak between 0.5 and 5 eV, but rises to 54 μm² per μm³ by 5 eV. The sphere's plasmon needs ε₁ near −3.5 and a small ε₂.", "From 1.50 eV to 5.28 eV, ε₁ is negative for one polarisation and positive for another, and that is the widest of several such stretches. But to count as hyperbolic it has to be larger in size than ε₂ in both, and no such range is 0.05 eV wide. Within that stretch it comes nearest at 3.11 eV, where ε is −4.4 + 11i along a, 0.90 + 9.1i along b and 3.2 + 7.7i along c."]}, "run_times": {"this_property": ["r²SCAN single point with independent-particle optics (12 atoms, 384 k-points, 93 empty bands, k·p interpolation between the k-points): 37 min on 4 vCPUs (AMD EPYC)."]}}